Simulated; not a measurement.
{"formula": "CsFeMoF6", "space_group": "Imma", "property": "relaxed structure and formation energy", "method": {"name": "r²SCAN+U (U = 2.5 eV on Fe and 2.7 eV on Mo)", "program": "dft", "known_error": "On oxides and halides with a U in our tests, it missed measured formation enthalpies by 0.03 eV per atom and volumes by 1% on average. Its competing phases and elements may have used any of our builds. Put on one zero, their energies agreed within 0.13 meV per atom in nine of ten, but about one magnetic run in fifty ended in another state."}, "notes": ["A learned potential took the relaxation's first steps, and DFT finished it. No distortion of lower symmetry was looked for, except any that an order of spins or orbitals brings, so the crystal may be unstable against one.", "The hull is built from a list of measured and predicted phases of these elements, in the same method. Most of those were relaxed by a learned potential and then loosely by DFT, which in a few left the potential's cell as it was.", "The energies of the metals with a U, and of O₂, F₂ and Cl₂, each have a shift that is fitted to measured formation enthalpies.", "In our tests on fluorides of Cr and Co, the method favoured the metal's higher valence by about 0.2 eV per metal atom, which bears on the energy above the hull.", "A label such as F1 counts that element's sites, in the structure's order.", "The formation energy is relative to bcc Cs, Fe's fitted energy, Mo's fitted energy and F₂'s fitted energy.", "Our list of phases has no other structure of this formula, so none was compared.", "The gap in r²SCAN+U may be too narrow, but a U on Mo or W can also open a gap in a crystal that is really a metal.", "r²SCAN+U can choose the wrong magnetic order, or give one to a crystal that really has none."], "caution": "Some of these results are doubtful; see the notes after them.", "structure": {"cell": {"a": 7.447, "b": 7.688, "c": 10.862}, "sites": [["Cs", "4e", 0, 0.25, 0.6056], ["Fe", "4c", 0.25, 0.25, 0.25], ["Mo", "4a", 0, 0, 0], ["F", "4e", 0, 0.25, 0.3135], ["F", "4e", 0, 0.25, 0.9254], ["F", "16j", 0.2043, 0.0497, 0.1215]], "relaxed_in": "r²SCAN+U (U = 2.5 eV on Fe and 2.7 eV on Mo)", "before_relaxation": {"source": "a calculated one from the Alexandria database", "space_group": "Imma", "cell": {"a": 7.587, "b": 7.844, "c": 11.077}, "sites": [["Cs", "4e", 0, 0.25, 0.6044], ["Fe", "4c", 0.25, 0.25, 0.25], ["Mo", "4a", 0, 0, 0], ["F", "4e", 0, 0.25, 0.3127], ["F", "4e", 0, 0.25, 0.9265], ["F", "16j", 0.2034, 0.0521, 0.1216]]}}, "values": {"formation_energy_eV_per_atom": -2.815, "energy_above_hull_meV_per_atom": 0, "band_gap_eV": 2.97, "gap_is_direct": true, "least_direct_gap_eV": 2.97, "density_g_per_cm3": 4.26, "volume_Å3_per_atom": 17.27, "magnetic_order": "ferrimagnetic", "kind_of_order_is_decided_in_this_method": false, "net_moment_μB_per_formula_unit": 3.0, "dimensions_of_bonding": 3, "is_polar": false, "nearest_neighbours_Å": {"Fe–F": 1.99, "Mo–F": 2.05, "Cs–F": 3.17}, "neighbours": {"Cs": "12 F at 3.17 to 3.74 Å [6 more F at 3.94 to 4.05 Å]", "Fe": "6 F (2 at 1.99 and 4 at 2.11 Å) [FeF₆ octahedron, angles 86 to 94°]", "Mo": "6 F (4 at 2.05 and 2 at 2.09 Å) [MoF₆ octahedron, angles 84 to 96°]", "F1": "2 Fe at 1.99 Å (139° apart) and 1 Cs at 3.17 Å", "F2": "2 Mo at 2.09 Å (134° apart) and 3 Cs (1 at 3.47 and 2 at 3.74 Å)", "F3": "1 Mo at 2.05 Å, 1 Fe at 2.11 Å (Mo–F–Fe 133°) and 2 Cs at 3.19 and 3.65 Å"}, "shortest_distances_of_other_pairs_Å": {"Fe–Fe": 3.72, "Fe–Mo": 3.81, "Mo–Mo": 3.84}, "lowest_mixture_of_other_formulas": [{"formula": "CsMoF4", "space_group": "P2_1/c", "share_of_atoms": 0.667, "formation_energy_eV_per_atom": -2.93, "structure_is_from": "Alexandria"}, {"formula": "FeF2", "space_group": "P4_2/mnm", "share_of_atoms": 0.333, "formation_energy_eV_per_atom": -2.537, "structure_is_from": "the Materials Project"}], "energy_above_that_mixture_meV_per_atom": -15}, "notes_on_the_results": {"notes": ["Through its 6 F, Fe shares corners with 2 Fe (Fe–F–Fe 139°) and 4 Mo. Through its 6 F, Mo shares corners with 4 Fe and 2 Mo (Mo–F–Mo 134°). That count leaves out Cs.", "The magnetic order is undecided, since the lowest states are too close to rank with confidence.", "The gap depends on the order: in r²SCAN+U and on the same k-points, another state, with opposed spins and no net moment, has a gap that is 0.05 eV wider.", "Occupations of the d shells' natural orbitals, out of 1 for each spin, with U = 2.5 eV on Fe and 2.7 eV on Mo: Fe, majority 1.00 × 3, 0.99 × 2 and minority 0.99, 0.10, 0.06, 0.03 × 2; Mo, majority 0.98 × 3, 0.24, 0.22 and minority 0.21, 0.19, 0.10, 0.09, 0.08.", "The electrons with a U may settle in several states, and this is the lowest that a search found in this cell.", "The band gap is direct, at Γ. Both edges of the gap belong to the majority spin."]}, "run_times": {"relaxation_and_ground_state": ["The learned potential PET-OMat, first guess at the structure, which DFT may not use (18 atoms): 8 s on 4 vCPUs (Intel Xeon).", "r²SCAN+U single point, 12 runs (18 atoms): from 5 s (3×3×3 k-mesh, light settings) to 41 s (3×3×3 k-mesh, spin-polarised) on 4 vCPUs, summing to 2.7 min.", "r²SCAN+U single point, 11 runs (spin-polarised): from 8 s (36 atoms, 24 k-points, light settings) to 43 s (36 atoms, 64 k-points) on 16 vCPUs, summing to 3.3 min.", "r²SCAN+U search for the lowest filling of the orbitals, 2 runs (18 atoms, 2×2×2 k-mesh, spin-polarised, light settings): 11 s to 2.9 min each on 4 vCPUs.", "r²SCAN+U relaxation, 2 runs (18 atoms, spin-polarised): 45 s (3×3×3 k-mesh, 5 steps) and 47 s (128 k-points, 4 steps) on 16 vCPUs (Intel Xeon).", "r²SCAN+U single point with band energies, 2 runs (18 atoms, 128 k-points, spin-polarised): 18 s (bands at 13 k-points) and 1.7 min (bands at 77 k-points) on 16 vCPUs (Intel Xeon).", "Together these used 2.2 vCPU-hours."]}}